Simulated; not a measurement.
{"formula": "SrZn2F7", "space_group": "Cmmm", "property": "relaxed structure and formation energy", "method": {"name": "r²SCAN", "program": "dft", "known_error": "On oxides and halides in our tests, it missed measured formation enthalpies by 0.07 eV per atom and volumes by 1% on average. Its competing phases and elements may have used any of our builds. Put on one zero, their energies agreed within 0.13 meV per atom in nine of ten, but about one magnetic run in fifty ended in another state."}, "notes": ["A learned potential took the relaxation's first steps, and DFT finished it. No distortion of lower symmetry was looked for, except any that an order of spins or orbitals brings, so the crystal may be unstable against one.", "The hull is built from a list of measured and predicted phases of these elements, in the same method. Most of those were relaxed by a learned potential and then loosely by DFT, which in a few left the potential's cell as it was.", "The states at the Fermi level are averaged over about 0.1 eV.", "A label such as Sr1 counts that element's sites, in the structure's order.", "The formation energy is relative to fcc Sr (ferromagnetic in r²SCAN, unlike the real metal; the moments lower that metal by about 8 meV per Sr atom), hcp Zn and F₂ molecules.", "Our list of phases has no other structure of this formula, so none was compared.", "r²SCAN can give a metal moments that are too large, or that the real one lacks, and can choose the wrong order."], "caution": "Some of these results are doubtful; see the notes after them.", "structure": {"cell": {"a": 6.428, "b": 10.079, "c": 7.584}, "sites": [["Sr", "2a", 0, 0, 0], ["Sr", "2d", 0, 0, 0.5], ["Zn", "8n", 0, 0.3119, 0.2524], ["F", "4i", 0, 0.3233, 0], ["F", "4j", 0, 0.2654, 0.5], ["F", "4l", 0, 0.5, 0.3178], ["F", "16r", 0.185, 0.1347, 0.2397]], "relaxed_in": "r²SCAN", "before_relaxation": {"source": "a calculated one from the Alexandria database", "space_group": "Cmmm", "cell": {"a": 6.654, "b": 10.275, "c": 3.874}, "sites": [["Sr", "2a", 0, 0, 0], ["Zn", "4j", 0, 0.3031, 0.5], ["F", "2c", 0.5, 0, 0.5], ["F", "4i", 0, 0.2802, 0], ["F", "8q", 0.1848, 0.1316, 0.5]]}}, "values": {"formation_energy_eV_per_atom": -2.749, "energy_above_hull_meV_per_atom": 82, "cohesive_energy_eV_per_atom": 3.84, "band_gap_eV": 0.0, "states_at_fermi_level_per_eV_per_atom": 0.37, "unenhanced_sommerfeld_coefficient_mJ_per_K2_per_mol_of_atoms": 0.88, "density_g_per_cm3": 4.75, "volume_Å3_per_atom": 12.28, "magnetic_order": "ferromagnetic", "kind_of_order_is_decided_in_this_method": true, "net_moment_μB_per_formula_unit": 1.0, "dimensions_of_bonding": 3, "is_polar": false, "nearest_neighbours_Å": {"Zn–F": 1.92, "Sr–F": 2.56}, "neighbours": {"Sr1": "8 F at 2.56 Å [2 more F at 3.26 Å]", "Sr2": "10 F (8 at 2.67 and 2 at 2.68 Å)", "Zn": "7 F at 1.92 to 2.15 Å [ZnF₇ pentagonal bipyramid]", "F1 and F3": "2 Zn at 1.92 to 1.96 Å (151 to 173° apart)", "F2": "2 Zn at 1.94 Å (152° apart) and 1 Sr at 2.68 Å", "F4": "2 Zn at 2.10 and 2.15 Å (109° apart) and 2 Sr at 2.56 and 2.67 Å"}, "shortest_distances_of_other_pairs_Å": {"Zn–Zn": 3.45, "Sr–Zn": 3.66, "Sr–Sr": 3.79}, "lowest_mixture_of_other_formulas": [{"formula": "ZnF2", "space_group": "P4_2/mnm", "share_of_atoms": 0.6, "formation_energy_eV_per_atom": -2.591, "structure_is_from": "the Materials Project"}, {"formula": "SrF2", "space_group": "Fm-3m", "share_of_atoms": 0.3, "formation_energy_eV_per_atom": -4.24, "structure_is_from": "the Materials Project"}, {"formula": "F2", "space_group": "C2/c", "share_of_atoms": 0.1, "formation_energy_eV_per_atom": -0.048, "structure_is_from": "the Materials Project"}], "energy_above_that_mixture_meV_per_atom": 82}, "notes_on_the_results": {"notes": ["In a separate calculation of its elastic constants at 0 K, a strain lowered the structure's energy, so it came out mechanically unstable. These values are for it undistorted.", "The crystal's relaxation began in space group Cmmm with 10 atoms in the primitive cell, and didn't keep that symmetry.", "Through its 8 F, Sr1 shares faces with 2 Sr, edges with 4 Zn, and corners with 8 Zn. Through its 10 F, Sr2 shares faces with 2 Sr and 4 Zn, and corners with 8 Zn. Through its 7 F, Zn shares a face with 1 Sr, edges with 1 Sr and 2 Zn, and corners with 4 Sr and 3 Zn.", "Its Fermi level lies about 0.4 eV below a gap of about 5.6 eV, with 2 holes between them for every 20 atoms. The crystal's carriers and moments are those of holes in its anions' p bands. A functional without exact exchange spreads such holes too far, and so can a hybrid on the same symmetric structure. A real crystal would probably trap them, on single anions or in bonds between two, and not be a magnetic metal."]}, "run_times": {"relaxation_and_ground_state": ["The learned potential PET-MAD, first guess at the structure, which DFT may not use (10 atoms): 16 s on 4 vCPUs (AMD EPYC).", "r²SCAN single point, 7 runs (10 atoms): from 10 s (72 k-points, spin-polarised) to 17 s (320 k-points, spin-polarised, light settings) on 4 vCPUs (AMD EPYC), summing to 97 s.", "r²SCAN single point, 13 runs (spin-polarised): from 8 s (20 atoms, 5×5×5 k-mesh, light settings) to 41 s (40 atoms, 192 k-points) on 16 vCPUs (AMD EPYC), summing to 3.9 min.", "r²SCAN relaxation, 4 runs (spin-polarised): from 12 s (10 atoms, 288 k-points, 6 steps) to 1.7 min (40 atoms, 192 k-points, 11 steps) on 16 vCPUs (AMD EPYC), summing to 3.4 min.", "r²SCAN single point with band energies, 2 runs (20 atoms, 360 k-points, spin-polarised): 21 s (bands at 16 k-points) and 44 s (bands at 172 k-points) on 16 vCPUs (AMD EPYC).", "Together these used 2.4 vCPU-hours."]}}